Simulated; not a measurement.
{"formula": "Ti2CrCoIr2Ga2", "space_group": "P-4m2", "property": "magnetic ground state among collinear orders", "method": {"name": "r²SCAN", "program": "dft", "known_error": "On metals of V to Ni other than oxides and halides in our tests, it told rightly whether a magnet has a net moment or is an antiferromagnet in 82 of 96, made strong magnets' net moments 14% too large on average, and gave moments to 13 of 22 that have no magnetic order. Its competing phases and elements may have used any of our builds. Put on one zero, their energies agreed within 0.13 meV per atom in nine of ten, but about one magnetic run in fifty ended in another state."}, "notes": ["The moments are spins alone, and a site's is that within a sphere whose radius is about 0.4 of its atom's shortest bond.", "A label such as Ir2 counts that element's sites, in the structure's order.", "The values with spin–orbit coupling rest on a further run, with no atom moved and the spins started along c. All the others leave it out.", "Moments that are too large can reverse the polarisation's sign, as they do in iron.", "In our tests r²SCAN made most magnetic metals' net moments too large, a few by over half. A weak moment can be several times too large, and even a large one may not be real."], "caution": "Some of these results are doubtful; see the notes after them.", "structure": {"cell": {"a": 4.265, "c": 6.093}, "sites": [["Ti", "2g", 0, 0.5, 0.258], ["Cr", "1a", 0, 0, 0], ["Co", "1c", 0.5, 0.5, 0.5], ["Ir", "1b", 0.5, 0.5, 0], ["Ir", "1d", 0, 0, 0.5], ["Ga", "2g", 0, 0.5, 0.7418]], "relaxed_in": "r²SCAN", "starting_structure": "a calculated one from the Open Quantum Materials Database"}, "values": {"magnetic_order": "ferrimagnetic", "kind_of_order_is_decided_in_this_method": true, "net_moment_μB_per_formula_unit": 0.99, "magnetisation_T": 0.1, "site_moments_μB": {"Ti": -0.11, "Cr": 2.7, "Co": -1.6, "Ir2": -0.07}, "spin_polarisation_at_fermi_level_percent": -93, "with_spin_orbit": {"sizes_of_spin_moments_μB": {"Cr": 2.7, "Co": 1.6}, "net_spin_moment_μB_per_formula_unit": 0.99}, "without_it_on_the_same_k_points": {"sizes_of_spin_moments_μB": {"Cr": 2.7, "Co": 1.6}, "net_spin_moment_μB_per_formula_unit": 0.99}, "list_of_orders": [{"order": "the ground state's order (spins opposed in none of the Cr–Cr pairs at 4.27 Å, none of the Co–Co pairs at 4.27 Å, all of the Co–Cr pairs at 4.29 Å and none of the Cr–Cr pairs at 6.09 Å)", "energy_meV_per_magnetic_atom": -144}, {"order": "spins opposed in half of the Cr–Cr pairs at 4.27 Å, half of the Co–Co pairs at 4.27 Å, half of the Co–Cr pairs at 4.29 Å and all of the Cr–Cr pairs at 6.09 Å", "energy_meV_per_magnetic_atom": -84}, {"order": "spins opposed in none of the Cr–Cr pairs at 4.27 Å, all of the Co–Co pairs at 4.27 Å, half of the Co–Cr pairs at 4.29 Å and all of the Cr–Cr pairs at 6.09 Å", "energy_meV_per_magnetic_atom": -81}, {"order": "spins opposed in all of the Cr–Cr pairs at 4.27 Å, none of the Co–Co pairs at 4.27 Å, half of the Co–Cr pairs at 4.29 Å and all of the Cr–Cr pairs at 6.09 Å", "energy_meV_per_magnetic_atom": -52}, {"order": "parallel spins", "energy_meV_per_magnetic_atom": 0}]}, "ground_state": {"method": "r²SCAN", "program": "dft", "energy_above_hull_meV_per_atom": 0}, "notes_on_the_results": {"notes": ["By their coarse meshes of k-points, the list's energies can be several meV off.", "The polarisation is averaged over about 0.1 eV, and is negative since it favours the minority spin.", "Spins are parallel out to 4.27 Å, and opposed in all of the Co–Cr pairs at 4.29 Å and in none of the Co–Co pairs at 6.03 Å.", "This is the lowest state found from ten collinear starts. The list's distances and energies, per Cr or Co atom, are from rougher runs with fewer k-points, on the structure relaxed from parallel spins. With the two compared states relaxed and with the full k-points, this state lies 144 meV per Cr or Co atom below parallel spins. The list leaves out further states, from −81 up.", "The majority spin has a gap of 0.07 eV, with the Fermi level within 0.05 eV of its lower edge."]}}